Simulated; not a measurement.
{"formula": "Mg3Sn5", "space_group": "P4/mmm", "property": "optical response and colour of a metal", "method": {"name": "r²SCAN", "program": "dft", "known_error": "In our tests on 21 metals, its reflectance near 633 nm missed the measured one by 4 percentage points in the median, but by 19 to 28 in copper, TiN and AuAl₂, and in an earlier test by 38 in VN."}, "notes": ["The spectrum is that of independent particles, without local fields or spin–orbit coupling. The free electrons' damping isn't calculated, but taken as 0.1 eV. The transitions between bands are smeared by 0.1 eV, and their lifetimes, which would smooth peaks and dips, are left out.", "A reflectance is a flat surface's at normal incidence, and the colour is that of its mirror reflection in daylight. They and ε are means over polarisations. The film is free-standing and has that mean ε, and the sunlight is AM1.5G. The sphere is far smaller than the wavelength, and a value for a range is a mean over photon energy. The dip is the lowest clear local minimum from 390 to 750 nm, and its place is only rough.", "The lowest plasmon is taken as the first energy at which ε₁ rises through zero with an ε₂ under 2, or under 5 if that zero is sharp. The strongest peak of energy loss can lie far higher. Over 8 eV ε₁ often grazes zero, so the plasmon can be many eV wide, and another zero could have counted. Its energy hasn't been tested against measurement.", "The remaining notes are on the crystal's structure and ground state.", "r²SCAN puts grey tin, the reference for Sn, about 0.1 eV per atom too far below white tin, the metal (against the real difference in Mehl et al., arXiv:2010.07168). So a metal's formation energy can be about 0.1 eV too high for each Sn atom, as our fit to measured intermetallics also finds, with a wide scatter. That changes its energy above the hull only where elemental Sn is a competing phase."], "values": {"unscreened_plasma_energy_of_free_electrons_eV": 8.11, "least_unscreened_plasma_energy_over_polarisations_eV": 5.68, "polarisation_of_plasmon_and_onset": "across c", "lowest_plasmon_eV": 13.06, "interband_onset_eV": null, "reflectance_percent": {"450 nm": 81, "550 nm": 82, "633 nm": 84, "650 nm": 84}, "permittivity_at_633_nm": {"ε1": -32, "ε2": 21}, "dip_in_reflectance": {"wavelength_nm": 400, "reflectance_percent": 78}, "interband_ε2": {"0.5 eV": 140, "0.75 eV": 76, "1 eV": 63, "1.25 eV": 39, "1.5 eV": 31, "2 eV": 19, "3 eV": 9.7, "5 eV": 2.0}, "plasmonic_quality_−ε1/ε2_at_633_nm": 1.5, "colour_CIELAB": {"L*": 93, "a*": 0, "b*": 1, "C*": 1}, "sunlight_absorbed_by_an_opaque_piece_percent": 15, "daylight_through_a_10_nm_film_percent": 15, "width_of_hyperbolic_range_eV": 0.0, "absorption_of_a_small_sphere_in_water_um2_per_um3": {"400 to 700 nm": 6.8, "700 to 1350 nm": 1.4}, "mean_interband_ε2_from_800_to_2500_nm": 63}, "structure": {"cell": {"a": 3.365, "c": 17.282}, "sites": [["Mg", "1a", 0, 0, 0], ["Mg", "2h", 0.5, 0.5, 0.3807], ["Sn", "1b", 0, 0, 0.5], ["Sn", "2g", 0, 0, 0.2616], ["Sn", "2h", 0.5, 0.5, 0.1202]], "relaxed_in": "r²SCAN", "starting_structure": "a calculated one from the Alexandria database"}, "ground_state": {"method": "r²SCAN", "program": "dft", "energy_above_hull_meV_per_atom": 164, "magnetic_order": "none"}, "notes_on_the_results": {"notes": ["The free electrons' plasma energy is 8.11 eV (9.1 across c and 5.7 along c). The plasmon is given for light polarised across c, where the crystal conducts best. With the transitions between bands, the lowest plasmon lies at 13.06 eV, where that polarisation's ε₁ rises through zero and ε₂, with the free electrons' part, is 0.13.", "For light polarised across c, the ε₂ of the transitions between bands is already over 1 at 0.3 eV, the lowest energy that is looked at, so no onset is given. A clear window, in which it stays under 1 just above the plasmon, is looked for only where the plasmon lies under 5 eV.", "At 633 nm, depending on the polarisation, it reflects 87% across c and 78% along c, a contrast of 10 points by the unrounded values.", "The absorption of a small sphere of it in water has no strong, clear peak between 0.5 and 5 eV, but rises to 64 μm² per μm³ by 5 eV. The sphere's plasmon needs ε₁ near −3.5 and a small ε₂."]}, "run_times": {"this_property": ["r²SCAN single point with independent-particle optics (8 atoms, 324 k-points, 162-point k-mesh for the optics, 109 bands, k·p interpolation between the k-points): 1.8 min on 4 vCPUs (Intel Xeon)."]}}